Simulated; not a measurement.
{"formula": "CuFeS2", "space_group": "I-42d", "property": "altermagnetism and spin splitting", "method": {"name": "r²SCAN", "program": "dft", "known_error": "Its classing of a given order agreed with a second analysis for all 137 antiferromagnets in our tests, and r²SCAN overstated the largest splitting by 40% in the one metal that we set against photoemission (Yang et al., arXiv:2405.12575)."}, "notes": ["In the calculated order, spins are opposed in all of the Fe–Fe pairs at 3.70 Å and in none at 5.26 Å. The real crystal's pattern can be another.", "A mean splitting is over a k-mesh with points where symmetry allows no splitting, which in our tests made it typically 5% too low, and can hide most of a small one.", "The search can miss an order that alternates from cell to cell, which would be no altermagnet. In our tests on 166 altermagnets that such a search had put below all other sorts of order, a missed one cut that lead by over 25% in a quarter of them, and lay below the altermagnet in two.", "The remaining notes are on the crystal's structure and ground state.", "r²SCAN's large moments can open a gap in a chalcogenide or pnictide of Fe, Co or Ni that is really a metal, as FeSe is, though a real gap may also be over twice as wide.", "r²SCAN can choose the wrong magnetic order, or give one to a crystal that really has none."], "values": {"is_altermagnet": true, "largest_spin_moment_within_a_sphere_μB": 3.36, "wave_type": "g", "mean_splitting_in_the_top_1_eV_of_filled_states_eV": 0.018, "mean_splitting_in_the_bottom_1_eV_of_empty_states_eV": 0.005, "largest_splitting_in_those_filled_states_eV": 0.155, "is_clearly_below_other_sorts_of_order": true, "best_other_order_less_best_altermagnet_meV_per_magnetic_atom": 66}, "measured": ["Measured: ordered moment 3.85 μB (for Fe).", "Measured: ordered moment 3.8 μB (chalcopyrite, for Fe).", "Measured: ordered moment 3.85 μB (chalcopyrite, tetragonal, for Fe, powder neutron diffraction)."], "structure": {"cell": {"a": 5.262, "c": 10.398}, "sites": [["Cu", "4a", 0, 0, 0], ["Fe", "4b", 0, 0, 0.5], ["S", "8d", 0.2548, 0.25, 0.125]], "relaxed_in": "r²SCAN", "starting_structure": "a measured one from the Crystallography Open Database"}, "ground_state": {"method": "r²SCAN", "program": "dft", "energy_above_hull_meV_per_atom": 0, "magnetic_order": "antiferromagnetic"}, "notes_on_the_results": {"notes": ["It is an altermagnet, of g-wave type. No translation or inversion takes one spin's atoms to the other's, but a twofold rotation does. So the two spins' bands are split, with a sign that changes across four surfaces through Γ. Of the orders that were searched, the best that isn't an altermagnet lies 66 meV per Fe higher. That compares the best order of each sort on the structure and k-points of the search's rougher runs, and so leaves out what each gains by relaxing.", "The splittings leave out spin–orbit coupling, and are between each band and the same band of the other spin at its k-point. The largest splitting found in the top 1 eV of the filled states is 0.15 eV, between −1.09 and −0.93 eV from the valence top, at a point near k = (0.4, 0.2, 0.5). Bands are paired in order of energy, which understates a splitting where they cross. Here k is in the reciprocal axes of the conventional cell."]}}